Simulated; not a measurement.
{"formula": "K3Fe5F15", "space_group": "Pbam", "property": "band gap", "method": {"name": "HSE06, without phonons or spin–orbit coupling", "program": "dft", "known_error": "In our tests HSE06 left no gap in two magnets that are measured to have one of about 1 eV or more."}, "notes": ["The calculation keeps the crystal's symmetry, so it could miss a gap that needs orbitals or charges to order, or atoms to pair.", "The remaining notes are on the crystal's structure and ground state.", "r²SCAN+U can choose the wrong magnetic order, or give one to a crystal that really has none.", "With a U, an order of the d orbitals can distort a crystal far more than it really does."], "caution": "The crystal's structure or ground state is in some doubt; see the notes after the results.", "values": {"band_gap_eV": 0.0, "sizes_of_the_largest_moments_within_atomic_spheres_μB": {"Fe": 4.1, "F": 0.12}}, "structure": {"cell": {"a": 12.637, "b": 12.838, "c": 7.958}, "sites": [["K", "4e", 0, 0, 0.2463], ["K", "8i", 0.1533, 0.3164, 0.2495], ["Fe", "2c", 0, 0.5, 0], ["Fe", "2d", 0, 0.5, 0.5], ["Fe", "4g", 0.0812, 0.7902, 0], ["Fe", "4g", 0.2147, 0.078, 0], ["Fe", "4h", 0.0794, 0.7906, 0.5], ["Fe", "4h", 0.2166, 0.0755, 0.5], ["F", "4f", 0, 0.5, 0.2422], ["F", "4g", 0.0058, 0.6512, 0], ["F", "4g", 0.0646, 0.1541, 0], ["F", "4g", 0.1331, 0.9362, 0], ["F", "4g", 0.1519, 0.4826, 0], ["F", "4g", 0.2234, 0.7316, 0], ["F", "4h", 0.0067, 0.6593, 0.5], ["F", "4h", 0.0634, 0.1492, 0.5], ["F", "4h", 0.1326, 0.9317, 0.5], ["F", "4h", 0.1537, 0.4781, 0.5], ["F", "4h", 0.22, 0.7307, 0.5], ["F", "8i", 0.078, 0.7942, 0.2559], ["F", "8i", 0.2054, 0.0836, 0.2513]], "relaxed_in": "r²SCAN+U (U = 2.5 eV on Fe)", "starting_structure": "a calculated one from the Materials Project"}, "ground_state": {"method": "r²SCAN+U", "program": "dft", "energy_above_hull_meV_per_atom": 5, "band_gap_eV": 0.0, "magnetic_order": "ferrimagnetic"}, "notes_on_the_results": {"notes": ["The bands touch, cross or nearly do, so any gap is under 0.05 eV.", "The band edges aren't followed once the gap has closed, so how far the bands overlap or have crossed is unknown.", "It isn't counted as a half-metal in HSE06: the minority spin has a gap of 1.03 eV, but the Fermi level lies at or beyond its lower edge.", "The remaining notes are on the crystal's structure and ground state.", "The crystal's relaxation began in space group Pba2 with 46 atoms in the primitive cell, and didn't keep that symmetry.", "The ground state's Fermi level lies about 0.3 eV above a gap of about 1.8 eV, with 12 electrons between them for every 92 atoms, and less than 0.1 eV below a gap of about 0.6 eV, with 2 holes between them for every 92 atoms.", "The crystal comes out as a metal with its U, which suits insulators: a U favours moments, and an order of charges or orbitals that would open a gap can be missed."]}, "run_times": {"this_property": ["HSE06 single point, 2 runs (92 atoms, 4 k-points, spin-polarised): 2.8 to 3.3 min each on 32 vCPUs (AMD EPYC).", "PBEsol+U single point, 2 runs (92 atoms, 2 k-points, spin-polarised): 49 to 87 s each on 4 vCPUs (AMD EPYC).", "PBEsol+U search for the lowest filling of the orbitals (92 atoms, 2 k-points, spin-polarised, light settings): 12 min on 16 vCPUs (AMD EPYC).", "Together these used 6.6 vCPU-hours."]}}